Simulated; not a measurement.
{"formula": "Sr4ZnGa", "space_group": "P4/mmm", "property": "plasma frequency and Fermi velocity", "method": {"name": "r²SCAN+rVV10", "program": "The DFT code and BoltzTraP2 26.3.1", "known_error": "In our tests on 28 metals, its plasma frequencies missed the measured ones by 13% in the median and were mostly too high, most of all in the magnets Fe and FeSn, at 1.7 and 2.6 times the measured."}, "notes": ["BoltzTraP2 interpolated the bands from 637 irreducible k-points. The sums over the Fermi surface are at 300 K, without spin–orbit coupling. The plasma frequency is Drude's, unscreened. All electrons are taken to have one mean free path λ, which isn't calculated. Correlations that make electrons heavier are left out.", "These are the figures of the magnetic order that is given, and can change much with that order."], "caution": "The crystal's structure or ground state is in some doubt; see the notes after the results.", "structure": {"cell": {"a": 3.915, "c": 14.361}, "sites": [["Sr", "2g", 0, 0, 0.3709], ["Sr", "2h", 0.5, 0.5, 0.1301], ["Zn", "1a", 0, 0, 0], ["Ga", "1d", 0.5, 0.5, 0.5]], "relaxed_in": "r²SCAN+rVV10", "starting_structure": "a calculated one from the Alexandria database"}, "values": {"plasma_frequency_eV": 2.99, "rms_fermi_velocity_1e5_m_per_s": 4.46, "resistivity_times_mean_free_path_1e-16_ohm_m2": 27.5, "lowest_plasma_frequency_eV": 1.99, "highest_plasma_frequency_eV": 3.38, "resistivity_times_mean_free_path_along_best_axis_1e-16_ohm_m2": 22.3, "resistivity_times_mean_free_path_along_worst_axis_1e-16_ohm_m2": 51.3, "spin_polarisation_of_current_percent": 3}, "ground_state": {"method": "r²SCAN+rVV10", "program": "dft", "energy_above_hull_meV_per_atom": 18, "magnetic_order": "ferromagnetic"}, "notes_on_the_results": {"notes": ["The plasma frequency is 3.38 eV in the ab plane and 1.99 along c, with a root mean square of 2.99.", "The resistivity times λ is 22.3 × 10⁻¹⁶ Ω m² in the ab plane and 51.3 along c, with a harmonic mean of 27.5.", "The mean plasma frequency is 2.14 eV for the majority spin and 2.08 eV for the minority spin, which add in squares. In these sums the two spins have 0.33 and 0.30 states per eV and atom, with root-mean-square velocities of 4.41 and 4.52 × 10⁵ m/s. With one relaxation time, the current's spin polarisation is 3%, in favour of the majority spin.", "The remaining notes are on the crystal's structure and ground state.", "DFT often gives a metal weak moments that the real one lacks, so this one's may not be real."]}, "run_times": {"this_property": ["r²SCAN+rVV10 single point with band energies, 7 runs (6 atoms, 392 k-points, spin-polarised): from 19 s (bands at 110 k-points) to 76 s (bands at 320 k-points) on 16 vCPUs, summing to 4.2 min.", "BoltzTraP2, band interpolation and Boltzmann transport, 4 runs (6 atoms, 10 bands): from 8 s (45 irreducible k-points) to 12 s (637 irreducible k-points) on 4 vCPUs (AMD EPYC), summing to 38 s.", "Together these used 71 vCPU-minutes."]}}